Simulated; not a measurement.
{"formula": "Cu6SnWS8", "space_group": "F-43m", "property": "point defect", "of": {"defect": "interstitial H"}, "method": {"name": "HSE06 supercell at one k-point, with the atoms held where r²SCAN left them after a search in PBEsol, and corrected for its size", "program": "VASP 6.6.1, with our DFT code for the band gap and the permittivities, and pydefect 0.10.1 for the correction", "known_error": "Hydrogen's levels were 0.09 eV from measured ones on average in eight semiconductors."}, "notes": ["Charges from +1 to −1 were calculated, in a supercell of 64 atoms whose images lie 10.8 Å apart. There, at one mean-value k-point, away from Γ, VASP relaxed twelve defect structures with PBEsol, and then, with r²SCAN, the best at each charge that the defect held. A relaxation stops, often at its first step in the second functional, once it is predicted to gain under 4 meV more in the first or 8 meV in the second, and that gain is counted. One that runs out of steps may have up to 50 meV left. The size correction (after Kumagai and Oba) uses a static permittivity of 8.4.", "Only its likeliest places were calculated, so a lower one may have been missed. Only the nearest neighbours are listed, so longer bonds may be left out.", "The remaining notes are on the crystal's structure and ground state.", "r²SCAN puts Cu's and Ag's filled d levels too high, so such a compound's gap is typically 0.6 to 1.1 eV too narrow, and can close."], "caution": "The crystal's structure or ground state is in some doubt; see the notes after the results.", "values": {"host_band_gap_eV": 1.6, "stable_charges": [1, -1], "transition_levels": [{"charges": "+1/-1", "above_valence_band_eV": 1.23, "below_conduction_band_eV": 0.37}]}, "structure": {"cell": {"a": 10.808}, "sites": [["Cu", "24f", 0.2515, 0, 0], ["Sn", "4c", 0.25, 0.25, 0.25], ["W", "4a", 0, 0, 0], ["S", "16e", 0.3803, 0.3803, 0.3803], ["S", "16e", 0.8795, 0.8795, 0.8795]], "relaxed_in": "r²SCAN", "starting_structure": "a calculated one from the Materials Cloud three-dimensional crystals database, as copied in the data set Massive Atomic Diversity"}, "ground_state": {"method": "r²SCAN", "program": "our DFT code", "energy_above_hull_meV_per_atom": 0, "magnetic_order": "none"}, "notes_on_the_results": {"notes": ["VASP then ran HSE06 on three of the defect's structures and on the perfect cell, with the atoms held. Those are the states that were stable in r²SCAN or might become so, and the hybrid hasn't tested any other charge. The valence-band top is the perfect cell's highest level, moved by r²SCAN's step from its k-point to the true top, and the gap of 1.6 eV is HSE06's by our DFT code. These values leave out spin–orbit coupling, which narrows the ground state's gap by 0.03 eV.", "As the Fermi level rises through the gap, the defect's charge goes from +1 to −1. (+1/−1) lies 1.23 eV above the valence-band top and 0.37 eV below the conduction-band bottom. It takes more than one electron at once (negative U), and there the charge 0 lies 0.32 eV higher by a hydrogen-like estimate.", "Counting from the valence-band top, the study from r²SCAN's energies, in the same gap, has (+1/−1) at 1.22 eV.", "At a charge of +1, it has 1 S at 1.38 Å. At a charge of −1, it has 1 W at 1.82 Å and 1 Sn at 2.21 Å.", "The remaining notes are on the crystal's structure and ground state.", "Learned potentials relaxed some other structures of this formula and put them higher, and DFT didn't calculate them, so one may still be lower."]}, "run_times": {"this_property": ["Our DFT code, r²SCAN single point (16 atoms, 3×3×3 k-mesh): 11 s on 4 vCPUs (AMD EPYC).", "Our DFT code, HSE06 single point (16 atoms, 4×4×4 k-mesh): 38 s on 16 vCPUs (AMD EPYC).", "Our DFT code, r²SCAN single point with band energies (16 atoms, 4×4×4 k-mesh, bands at 4 k-points): 13 s on 4 vCPUs (AMD EPYC).", "Our DFT code, r²SCAN DFPT Γ-point phonons, permittivity and Born charges with their ground state (16 atoms, 5×5×5 k-mesh, further k-points of its own for the field's response): 98 s on 16 vCPUs (AMD EPYC).", "pydefect, finite-size charge corrections, 14 runs: 2 to 3 s each on 4 vCPUs, summing to 35 s.", "Its runs, timed or not, include those on the perfect crystal, and the semilocal search for the defect's structures."]}}